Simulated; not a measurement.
{"formula": "V3Si", "space_group": "Pm-3n", "property": "relaxed structure and ground state", "method": {"name": "optB86b-vdW", "program": "VASP 6.6.1", "in_general": "The crystal is relaxed with density functional theory in VASP, a plane-wave PAW code, using optB86b-vdW, a nonlocal van der Waals functional, with spin. DFT starts from a learned potential's guess (PET-MAD or PET-OMat) where that lies near the starting structure, and from the starting structure too where the guess goes far. A few collinear magnetic orders are tried wherever a moment survives, and the relaxation keeps the starting symmetry unless such an order lowers it. All this is at 0 K, for perfectly ordered crystals, without zero-point energy, spin–orbit coupling or a Hubbard U. VASP gives the energies, forces and stresses, and our own optimiser moves the atoms and the cell, with the stress corrected for the finite cutoff."}, "structure": {"cell": {"a": 4.675}, "sites": [["V", "6c", 0.25, 0, 0.5], ["Si", "2a", 0, 0, 0]], "relaxed_in": "optB86b-vdW", "starting_structure": "a measured one from the Crystallography Open Database", "before_relaxation": {"space_group": "Pm-3n", "cell": {"a": 4.732}, "sites": [["V", "6c", 0.25, 0, 0.5], ["Si", "2a", 0, 0, 0]]}}, "values": {"volume_Å3_per_atom": 12.77, "density_g_per_cm3": 5.88, "formation_energy_eV_per_atom": -0.463, "band_gap_eV": 0.0, "magnetic_order": "none"}, "measured": ["Measured at an unlisted temperature: a = 4.732 Å (Kitchingman et al., Journal of Applied Crystallography 12, 473, 1979; COD 2300555). The relaxed volume is 3.6% smaller."], "notes_on_the_results": {"notes": ["Relaxed V₃Si: space group Pm-3n, 8 atoms in the primitive cell, 12.77 Å³ per atom, 5.88 g/cm³", "Neighbours: V has 10 V (2 at 2.34 and 8 at 2.86 Å) and 4 Si at 2.61 Å. Si has 12 V at 2.61 Å [icosahedron].", "Formation energy: −0.463 eV per atom, from bcc V (space group Im-3m) and Si (space group Fd-3m).", "Magnetism: no moments. No lower state came from starting with parallel or opposed spins. The first, coarse run had moments, which died in the relaxation.", "Band gap (optB86b-vdW): none, so it is a metal. The density of states at the Fermi level, averaged over about 0.1 eV, is 1.93 per eV per atom."]}, "run_times": {"this_calculation": ["VASP, optB86b-vdW single point, 8 runs (8 atoms): from 43 s (256 k-points, spin-polarised, light settings) to 2.5 min (54 k-points, spin-polarised, light settings) on 16 vCPUs, summing to 11 min.", "VASP, optB86b-vdW single point, 3 runs (16 atoms, 128 k-points, spin-polarised, light settings): 2.2 to 2.8 min each on 32 vCPUs (AMD EPYC), summing to 7.6 min.", "The learned potential PET-OMat, finite-difference Hessian to precondition DFT's relaxation, 2 runs (8 atoms): 12 s each on 4 vCPUs (Intel Xeon).", "VASP, optB86b-vdW relaxation, 2 runs (8 atoms, 256 k-points, spin-polarised, 3 steps): 2.7 to 3.8 min each on 16 vCPUs (Intel Xeon).", "VASP, optB86b-vdW single point with band energies (8 atoms, 500 k-points, bands at 72 k-points): 87 s on 16 vCPUs (AMD EPYC).", "Together these used 9.1 vCPU-hours."]}}